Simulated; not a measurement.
{"formula": "BaCu2GeSeS3", "space_group": "P1", "property": "Seebeck coefficient against doping and temperature", "of": {"carriers": "electrons"}, "method": {"name": "Boltzmann equation at a constant relaxation time, on r²SCAN's bands with spin–orbit coupling", "program": "The DFT code and BoltzTraP2 26.3.1", "known_error": "In our tests on 18 doped crystals with gaps under 1 eV in r²SCAN, it missed 76 measured coefficients by 24 μV/K in the median, and nine in ten by under 100."}, "notes": ["BoltzTraP2 interpolated the bands from 271 k-points that symmetry leaves distinct, and misses further points near the edges by about 1 meV.", "Each mass is that of one parabolic band with as many electrons and the same conductivity or Seebeck coefficient. Those are of the electrons alone, and count the undoped crystal's own among them.", "The values without an axis are for grains of all orientations side by side. In so low a symmetry the axes are the conductivity's principal ones, which are found anew at each doping and temperature.", "While one sign of carrier conducts, the coefficient depends on how the relaxation time changes with energy, and not on its length. The second set of values has scattering in proportion to the density of states, which in doped crystals missed measurements by more, nearly always falling short, and sometimes had the wrong sign.", "The highest power factor is sought among the dopings of 10¹⁷ to 10²¹ per cm³ that give the coefficient the carriers' own sign, and leave the Fermi level within 0.5 eV of the gap.", "Doping only moves the Fermi level in the static crystal's bands, which is crude at 10²¹ per cm³. Phonon drag and polarons are left out, and whether the crystal can be so doped or so heated isn't calculated.", "The remaining notes are on the crystal's structure and ground state.", "r²SCAN puts Cu's and Ag's filled d levels too high, so such a compound's gap is typically 0.6 to 1.1 eV too narrow, and can close."], "caution": "Some of these results are doubtful; see the notes after them.", "structure": {"cell": {"a": 6.283, "b": 6.287, "c": 6.332, "alpha": 60.86, "beta": 80.69, "gamma": 61.14}, "sites": [["Ba", "1a", 0, 0, 0], ["Cu", "1a", 0.3333, 0.4901, 0.6599], ["Cu", "1a", 0.6691, 0.4962, 0.3522], ["Ge", "1a", 0.5043, 0.9819, 0.513], ["Se", "1a", 0.4884, 0.3818, 0.1643], ["S", "1a", 0.1747, 0.9377, 0.5024], ["S", "1a", 0.5076, 0.0394, 0.8345], ["S", "1a", 0.8398, 0.6135, 0.5195]], "relaxed_in": "r²SCAN", "starting_structure": "a calculated one from the Open Quantum Materials Database"}, "values": {"net_doping_per_cm3": [1e+18, 1e+19, 1e+20, 1e+21], "seebeck_coefficient_microvolt_per_K": {"300 K": [-394, -204, -64, null], "600 K": [-484, -289, -118, null], "900 K": [-445, -343, -163, -67]}, "seebeck_coefficient_with_scattering_by_density_of_states_microvolt_per_K": {"300 K": [-344, -160, -37, null], "600 K": [-432, -238, -74, null], "900 K": [-432, -285, -105, 34]}, "seebeck_coefficient_by_axis_microvolt_per_K": {"best conducting": {"300 K": [-393, -203, -63, null], "600 K": [-483, -288, -116, null], "900 K": [-459, -340, -160, -65]}, "second": {"300 K": [-394, -204, -64, null], "600 K": [-485, -290, -119, null], "900 K": [-475, -345, -165, -69]}, "third": {"300 K": [-396, -206, -65, null], "600 K": [-486, -291, -119, null], "900 K": [-380, -344, -165, -69]}}, "conductivity_over_relaxation_time_1e18_per_ohm_m_s": {"300 K": [0.061, 0.6, 5.5, null], "600 K": [0.057, 0.57, 5.3, null], "900 K": [0.064, 0.53, 4.9, 28]}, "conductivity_over_relaxation_time_by_axis_1e18_per_ohm_m_s": {"best conducting": {"300 K": [0.075, 0.75, 6.7, null], "600 K": [0.071, 0.7, 6.4, null], "900 K": [0.077, 0.64, 5.9, 32]}, "second": {"300 K": [0.064, 0.64, 5.9, null], "600 K": [0.061, 0.6, 5.6, null], "900 K": [0.066, 0.56, 5.2, 31]}, "third": {"300 K": [0.042, 0.42, 4.0, null], "600 K": [0.041, 0.4, 3.8, null], "900 K": [0.048, 0.38, 3.5, 20]}}, "undoped_seebeck_coefficient_microvolt_per_K": {"600 K": -166, "900 K": -126}, "undoped_seebeck_coefficient_with_scattering_by_density_of_states_microvolt_per_K": {"600 K": -394, "900 K": -288}, "undoped_seebeck_coefficient_by_axis_microvolt_per_K": {"best conducting": {"600 K": -215, "900 K": -159}, "second": {"600 K": -5, "900 K": -30}, "third": {"600 K": -283, "900 K": -190}}, "undoped_conductivity_over_relaxation_time_1e18_per_ohm_m_s": {"600 K": 0.0014, "900 K": 0.033}, "undoped_conductivity_over_relaxation_time_by_axis_1e18_per_ohm_m_s": {"best conducting": {"600 K": 0.0016, "900 K": 0.037}, "second": {"600 K": 0.0014, "900 K": 0.032}, "third": {"600 K": 0.0012, "900 K": 0.029}}, "undoped_carriers_of_each_sign_per_cm3": {"600 K": 1.5e+16, "900 K": 3.8e+17}, "fermi_level_above_the_conduction_band_bottom_eV": {"300 K": [-0.05, 0.02, 0.16, null], "600 K": [-0.16, -0.04, 0.14, null], "900 K": [-0.29, -0.11, 0.11, 0.49]}, "conductivity_mass_in_electron_masses": {"300 K": [0.46, 0.47, 0.51, null], "600 K": [0.49, 0.5, 0.53, null], "900 K": [0.53, 0.54, 0.58, 1.0]}, "seebeck_mass_in_electron_masses": {"300 K": [0.46, 0.46, 0.47, null], "600 K": [0.47, 0.47, 0.47, null], "900 K": [0.48, 0.48, 0.49, 0.77]}, "highest_power_factor_over_relaxation_time_1e10_W_per_m_K2_s": {"300 K": 2.8, "600 K": 7.5, "900 K": 13}, "doping_at_that_power_factor_per_cm3": {"300 K": 3e+19, "600 K": 7e+19, "900 K": 1e+20}, "seebeck_coefficient_at_that_power_factor_microvolt_per_K": {"300 K": -135, "600 K": -140, "900 K": -140}, "gap_of_these_bands_eV": 0.8}, "ground_state": {"method": "r²SCAN", "program": "dft", "energy_above_hull_meV_per_atom": 49, "magnetic_order": "none"}, "notes_on_the_results": {"notes": ["The undoped crystal's own electrons and holes change the coefficient by 10 μV/K or more up to 10¹⁸ per cm³ at 900 K, and the second set's often at heavier doping and lower temperature too. Those values hang on the gap, and on giving electrons and holes the same relaxation time. r²SCAN usually makes a gap too narrow. HSE06 gives these bands a gap of 1.60 eV.", "The bands have a gap of 0.80 eV, against a gap of 0.80 eV without spin–orbit coupling.", "Within 0.3 eV of their bottom, the conduction bands have minima at the zone-boundary point k = (0.5, 0, −0.5) (one valley). Here k is in the reciprocal axes of the conventional cell. Valleys with a barrier of under 15 meV between them count as one.", "The undoped values hang on the gap, and the coefficient above all on the assumption that electrons and holes have the same relaxation time. At 600 K they hold only for a perfect crystal, since a real one's defects can outnumber so few carriers. At 300 K the gap is too wide for the sums to give them.", "A null Seebeck coefficient at one doping is where the Fermi level would lie over 0.5 eV beyond the gap, which wasn't calculated."]}, "run_times": {"this_property": ["r²SCAN+SOC single point with band energies, 3 runs (8 atoms, 120 k-points): from 23 s (bands at 81 k-points) to 43 s (bands at 106 k-points) on 16 vCPUs (AMD EPYC), summing to 1.7 min.", "BoltzTraP2, band interpolation and Boltzmann transport (8 atoms, 6 bands, 271 irreducible k-points): 8 s on 4 vCPUs (AMD EPYC).", "BoltzTraP2, band interpolation and search for valleys (8 atoms, 6 bands, 271 irreducible k-points): 5 s on 4 vCPUs (AMD EPYC).", "Together these used 29 vCPU-minutes."]}}